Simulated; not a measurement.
{"formula": "SrBiMn2O6", "space_group": "I4mm", "property": "magnetic ground state among collinear orders", "method": {"name": "r²SCAN+U (U = 1.7 eV on Mn)", "program": "dft", "known_error": "On oxides and halides with a U in our tests, it told rightly whether a magnet has a net moment or is an antiferromagnet in 158 of 184, missed measured ordered moments by 0.3 μB on average, and gave an order to 10 of 11 that really have none. Its competing phases and elements may have used any of our builds. Put on one zero, their energies agreed within 0.13 meV per atom in nine of ten, but about one magnetic run in fifty ended in another state."}, "notes": ["The moments are spins alone, and a site's is that within a sphere whose radius is about 0.4 of its atom's shortest bond.", "A label such as O2 counts that element's sites, in the structure's order.", "The values with spin–orbit coupling rest on a further run, with no atom moved and the spins started along c. All the others leave it out.", "The polarisation is averaged over about 0.1 eV."], "caution": "Some of these results are doubtful; see the notes after them.", "structure": {"cell": {"a": 5.478, "c": 7.803}, "sites": [["Sr", "2a", 0, 0, 0], ["Bi", "2a", 0, 0, 0.4555], ["Mn", "4b", 0, 0.5, 0.2567], ["O", "4b", 0, 0.5, 0.0129], ["O", "8c", 0.238, 0.238, 0.2738]], "relaxed_in": "r²SCAN+U (U = 1.7 eV on Mn)", "starting_structure": "a calculated one from the Materials Project"}, "values": {"magnetic_order": "ferromagnetic", "kind_of_order_is_decided_in_this_method": true, "net_moment_μB_per_formula_unit": 7.0, "magnetisation_T": 0.7, "site_moments_μB": {"Mn": 3.09, "O2": -0.04}, "spin_polarisation_at_fermi_level_percent": 100, "whole_band_gap_of_the_insulating_spin_eV": 3.12, "with_spin_orbit": {"sizes_of_spin_moments_μB": {"Mn": 3.09}, "net_spin_moment_μB_per_formula_unit": 6.99}, "without_it_on_the_same_k_points": {"sizes_of_spin_moments_μB": {"Mn": 3.09}, "net_spin_moment_μB_per_formula_unit": 7.0}, "list_of_orders": [{"order": "parallel spins", "energy_meV_per_magnetic_atom": 0}, {"order": "spins opposed in 1/4 of the Mn–Mn pairs at 3.86 Å and none at 3.92 Å", "energy_meV_per_magnetic_atom": 37}, {"order": "spins opposed in half of the Mn–Mn pairs at 3.86 Å and none at 3.92 Å", "energy_meV_per_magnetic_atom": 55}, {"order": "spins opposed in none of the Mn–Mn pairs at 3.86 Å and all at 3.92 Å", "energy_meV_per_magnetic_atom": 70}, {"order": "spins opposed in all of the Mn–Mn pairs at 3.86 Å and all at 3.92 Å", "energy_meV_per_magnetic_atom": 326}]}, "ground_state": {"method": "r²SCAN+U", "program": "dft", "energy_above_hull_meV_per_atom": 18}, "notes_on_the_results": {"notes": ["By their coarse meshes of k-points, the list's energies can be several meV off.", "The crystal's relaxation began in space group C2 with 10 atoms in the primitive cell, and ended within 0.03 Å of the higher symmetry of space group I4mm.", "Another structure of this formula, one from the Materials Project in space group Cm, lies 7 meV per atom below the crystal.", "The pairs that O bridges at over 140° are Mn–O–Mn at 3.87 Å (170°) and 3.90 Å (180°).", "This is the lowest state found from 12 collinear starts. The list's distances and energies, per Mn, are from rougher runs with fewer k-points, on the structure relaxed from parallel spins. With the two compared states relaxed and with the full k-points, the best other state (spins opposed in none of the pairs at 3.86 Å and all at 3.92 Å) lies 36 meV per Mn higher. The list leaves out further states, from +176 up.", "The best other state, which lay at +70 meV per Mn in the rougher runs, has relaxed into a structure that differs from the ground state's by a strain of up to 2.5%. A start with parallel spins that is relaxed from there reaches no clearly lower form.", "The electrons with a U may settle in several states, and this is the lowest that a search found in this cell.", "It is a half-metal, with its gap in the minority spin.", "The crystal comes out as a metal with its U, which suits insulators: a U favours moments, and an order of charges or orbitals that would open a gap can be missed."]}}